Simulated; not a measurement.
{"formula": "Zr2I3Br3", "space_group": "P-62m", "property": "Bader charges", "method": {"name": "r²SCAN+rVV10, with Bader's analysis of the density", "program": "our DFT code", "known_error": "In our tests on over 100 crystals, our DFT code's and VASP's mean charges of an element differed by 0.01 e in the median, and by about 0.3 e at most, in perchlorates, where our DFT code's match a calculation with all the electrons."}, "notes": ["A Bader charge is not an oxidation state: in a salt it's usually smaller, and in an alloy it also counts how the atoms share the space.", "Our own script averages the atoms' charges, and gives any maximum of the density on a bond between two like atoms of a non-metal or metalloid to those atoms.", "The values leave out spin–orbit coupling."], "caution": "The crystal's structure or ground state is in some doubt; see the notes after the results.", "values": {"mean_charges_e": {"Zr": 1.77, "I": -0.57, "Br": -0.61}, "mean_basin_volumes_Å3": {"Zr": 14.6, "I": 45.5, "Br": 38.2}}, "structure": {"cell": {"a": 7.131, "c": 6.423}, "sites": [["Zr", "2e", 0, 0, 0.2672], ["I", "3f", 0.3327, 0, 0], ["Br", "3g", 0.6873, 0, 0.5]], "relaxed_in": "r²SCAN+rVV10", "starting_structure": "a calculated one from the Open Quantum Materials Database"}, "ground_state": {"method": "r²SCAN+rVV10", "program": "our DFT code", "energy_above_hull_meV_per_atom": 9, "magnetic_order": "none"}, "notes_on_the_results": {"notes": ["The remaining notes are on the crystal's structure and ground state.", "In r²SCAN+rVV10, a gap as narrow as this crystal's is often half the real one, or less."]}, "run_times": {"this_property": ["Our DFT code, r²SCAN+rVV10 single point with Bader charges (8 atoms, 392 k-points): 42 s on 4 vCPUs (Intel Xeon)."]}}